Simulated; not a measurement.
{"formula": "Li2IrGa", "space_group": "F-43m", "property": "Seebeck coefficient against doping and temperature", "of": {"carriers": "holes"}, "method": {"name": "Boltzmann equation at a constant relaxation time, on r²SCAN's bands with spin–orbit coupling", "program": "The DFT code and BoltzTraP2 26.3.1", "known_error": "In our tests on six undoped semimetals at 300 K, it had the wrong sign in four, and missed the measured coefficients by 9 to 177 μV/K. In later tests with the DFT code on ScAs and WSi₂, whose bands overlap by over 1 eV, it had the right signs, and missed their small coefficients by up to 7 μV/K. Our only test on a doped crystal whose bands overlap by over 0.1 eV in r²SCAN was Cu₃SbSe₄, which is really a semiconductor, and there it missed measured coefficients by up to 340 μV/K."}, "notes": ["Each mass is that of one parabolic band with as many holes and the same conductivity or Seebeck coefficient. Those are of the holes alone, and count the undoped crystal's own among them. The Seebeck mass is null where no such band was found.", "While one sign of carrier conducts, the coefficient depends on how the relaxation time changes with energy, and not on its length. The second set of values has scattering in proportion to the density of states, which in doped crystals missed measurements by more, nearly always falling short, and sometimes had the wrong sign. Among undoped semimetals it had the measured sign in CoSi, NbP, NbAs, TaAs and ScAs, but on r²SCAN's bands not in Fe₂VAl.", "Doping only moves the Fermi level in the static crystal's bands, which is crude at 10²¹ per cm³. Phonon drag and polarons are left out, and whether the crystal can be so doped or so heated isn't calculated."], "caution": "Some of these results are doubtful; see the notes after them.", "values": {"net_doping_per_cm3": [1e+18, 1e+19, 1e+20, 1e+21], "seebeck_coefficient_microvolt_per_K": {"300 K": [-5, -5, -5, -5], "600 K": [-9, -9, -9, -10], "900 K": [-13, -13, -13, -14]}, "seebeck_coefficient_with_scattering_by_density_of_states_microvolt_per_K": {"300 K": [-6, -6, -6, -5], "600 K": [-12, -12, -12, -12], "900 K": [-17, -17, -17, -18]}, "conductivity_over_relaxation_time_1e18_per_ohm_m_s": {"300 K": [810, 810, 810, 790], "600 K": [810, 810, 800, 780], "900 K": [800, 800, 800, 780]}, "undoped_seebeck_coefficient_microvolt_per_K": {"300 K": -5, "600 K": -9, "900 K": -13}, "undoped_seebeck_coefficient_with_scattering_by_density_of_states_microvolt_per_K": {"300 K": -6, "600 K": -12, "900 K": -17}, "undoped_conductivity_over_relaxation_time_1e18_per_ohm_m_s": {"300 K": 810, "600 K": 810, "900 K": 800}, "undoped_carriers_of_each_sign_per_cm3": {"300 K": 8.7e+21, "600 K": 8.7e+21, "900 K": 8.8e+21}, "fermi_level_below_the_valence_band_top_eV": {"300 K": [4.4, 4.4, 4.4, 4.44], "600 K": [4.4, 4.4, 4.4, 4.44], "900 K": [4.39, 4.39, 4.4, 4.44]}, "conductivity_mass_in_electron_masses": {"300 K": [0.68, 0.68, 0.68, 0.7], "600 K": [0.68, 0.68, 0.68, 0.7], "900 K": [0.68, 0.68, 0.68, 0.7]}, "seebeck_mass_in_electron_masses": {"300 K": [null, null, null, null], "600 K": [null, null, null, null], "900 K": [null, null, null, null]}, "overlap_of_these_bands_eV": 5.16}, "structure": {"cell": {"a": 5.939}, "sites": [["Li", "4a", 0, 0, 0], ["Li", "4c", 0.25, 0.25, 0.25], ["Ir", "4b", 0.5, 0.5, 0.5], ["Ga", "4d", 0.75, 0.75, 0.75]], "relaxed_in": "r²SCAN", "starting_structure": "a calculated one from the Materials Project"}, "ground_state": {"method": "r²SCAN", "program": "dft", "energy_above_hull_meV_per_atom": 0, "magnetic_order": "none"}, "notes_on_the_results": {"notes": ["The undoped crystal's own electrons and holes change the coefficient by 10 μV/K or more up to 10²¹ per cm³ at 300 K, up to 10²¹ at 600 K and up to 10²¹ at 900 K, and the second set's often at heavier doping and lower temperature too. Those values, of which some even have their sign reversed, hang on the overlap, and on giving electrons and holes the same relaxation time. HSE06 gives these bands no gap.", "The bands have an overlap of 5.16 eV, against an overlap of 5.61 eV without spin–orbit coupling. A narrow gap or an overlap can change much with the method, and these results with it.", "Within 0.3 eV of their top, the valence bands have maxima at Γ (one valley).", "BoltzTraP2 interpolated the bands from 688 k-points that symmetry leaves distinct, and misses further points in and around the overlap by about 2 meV.", "If the real crystal has a gap, even HSE06 may leave it too narrow or closed, since the structure was relaxed without one, which can move the bonds that set it.", "The undoped values hang on the overlap, and the coefficient above all on the assumption that electrons and holes have the same relaxation time.", "No doping that was calculated gives the coefficient the carriers' own sign, so they have no power factor."]}, "run_times": {"this_property": ["r²SCAN+SOC single point with band energies (4 atoms, 1,024 k-points, bands at 35 k-points): 16 s on 4 vCPUs (Intel Xeon).", "r²SCAN+SOC single point with band energies, 3 runs (4 atoms, 1,024 k-points): from 7 s (bands at 247 k-points) to 12 s (bands at 246 k-points) on 16 vCPUs (AMD EPYC), summing to 30 s.", "BoltzTraP2, band interpolation and Boltzmann transport (4 atoms, 12 bands, 688 irreducible k-points): 54 s on 4 vCPUs (AMD EPYC).", "BoltzTraP2, band interpolation and search for valleys (4 atoms, 12 bands, 688 irreducible k-points): 52 s on 4 vCPUs (AMD EPYC).", "Together these used 16 vCPU-minutes."]}}